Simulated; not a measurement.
{"formula": "TcICl3", "space_group": "Cc", "property": "band gap", "method": {"name": "HSE06, without phonons or spin–orbit coupling", "program": "dft", "known_error": "In our one test on a magnet of a 4d or 5d metal HSE06's gap was about 2 eV wider than the measured one, and in 44 magnetic insulators of 3d metals it missed by 0.7 eV on average."}, "notes": ["Whether the gap is direct is judged in the zone of the magnetic cell, which is twice as large as the crystal's primitive cell and folds its bands.", "Spin–orbit coupling, which is left out, may change this gap.", "The remaining notes are on the crystal's structure and ground state.", "r²SCAN+rVV10 can choose the wrong magnetic order, or give one to a crystal that really has none."], "structure": {"cell": {"a": 7.24, "b": 15.423, "c": 6.052, "beta": 123.66}, "sites": [["Tc", "4a", 0, 0.0661, 0], ["I", "4a", 0.2621, 0.1811, 1.0081], ["Cl", "4a", 0.2213, 0.0516, 0.472], ["Cl", "4a", 0.2688, 0.3349, 0.4974], ["Cl", "4a", 0.2751, 0.4467, 0.0289]], "relaxed_in": "r²SCAN+rVV10", "starting_structure": "a calculated one from the Alexandria database"}, "values": {"band_gap_eV": 1.93, "gap_type": "direct", "least_direct_gap_eV": 1.93, "band_gap_with_spin_orbit_eV": null}, "ground_state": {"method": "r²SCAN+rVV10", "program": "dft", "energy_above_hull_meV_per_atom": 10, "band_gap_eV": 1.2, "band_gap_with_spin_orbit_eV": 1.06, "magnetic_order": "antiferromagnetic"}, "notes_on_the_results": {"notes": ["HSE06 with spin–orbit coupling isn't set up here for magnets. The change that the coupling makes in r²SCAN+rVV10 would leave a gap of 1.79 eV, but what it does to this partly filled shell there needn't hold in HSE06."]}, "run_times": {"this_property": ["HSE06 single point with band energies (20 atoms, 18 k-points, bands at 9 k-points, spin-polarised): 2.9 min on 32 vCPUs (Intel Xeon)."]}}